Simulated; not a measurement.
{"formula": "Rb2LiLa(BO3)2", "space_group": "P2_1/c", "property": "elastic stiffness", "method": {"name": "r²SCAN, from the stresses under strains of about 1% with the atoms relaxed, at 0 K", "program": "dft", "known_error": "In our tests of r²SCAN on semiconductors and insulators without moments, the bulk modulus was typically 6% from the measured one (167 crystals), and the shear modulus 4%, mostly too high (57)."}, "notes": ["The constants are the independent ones, in Voigt's notation, with x along a and y in the plane of a and b.", "The first three moduli are a polycrystal's, as Hill's means of Reuss's and Voigt's bounds, and they give the sound speeds and the Debye temperature. The hydrostatic bulk modulus is a single crystal's, in the limit of zero pressure. The minimum conductivity is Cahill's estimate of what vibrations alone would carry in the same solid fully disordered, at high temperature, and isn't the crystal's.", "An elastically stable crystal can still have unstable vibrations.", "The remaining notes are on the crystal's structure and ground state.", "The gap in r²SCAN is typically 20 to 30% too narrow, by our tests."], "structure": {"cell": {"a": 7.233, "b": 9.775, "c": 10.201, "beta": 90.81}, "sites": [["Rb", "4e", 0.18, 0.0774, 0.0808], ["Rb", "4e", 0.2548, 0.0895, 0.4569], ["Li", "4e", 0.0583, 0.1544, 0.756], ["La", "4e", 0.3562, 0.7336, 0.2601], ["B", "4e", 0.1765, 0.7279, 0.0048], ["B", "4e", 0.3458, 0.0659, 0.7695], ["O", "4e", 0.087, 0.6817, 0.8939], ["O", "4e", 0.0873, 0.7172, 0.61], ["O", "4e", 0.1956, 0.5152, 0.2981], ["O", "4e", 0.3177, 0.2044, 0.7473], ["O", "4e", 0.3693, 0.7196, 0.0097], ["O", "4e", 0.4805, 0.5093, 0.7423]], "relaxed_in": "r²SCAN", "starting_structure": "a measured one from the Crystallography Open Database"}, "values": {"bulk_modulus_GPa": 57.1, "shear_modulus_GPa": 25.3, "young_modulus_GPa": 66.2, "poisson_ratio": 0.31, "elastically_stable": true, "elastic_constants_GPa": {"C11": 96.1, "C12": 37.5, "C13": 42.4, "C22": 92.6, "C23": 30.5, "C33": 106, "C44": 17.3, "C55": 26.0, "C66": 25.3, "C15": 1.2, "C25": -3.5, "C35": 2.3, "C46": -0.2}, "density_g_per_cm3": 4.0, "hydrostatic_bulk_modulus_GPa": 56.9, "bulk_modulus_bounds_GPa": [56.9, 57.3], "shear_modulus_bounds_GPa": [24.6, 26.0], "universal_anisotropy_index": 0.28, "bulk_over_shear_modulus": 2.26, "young_moduli_along_x_y_z_GPa": [71.4, 75.0, 84.7], "linear_compressibilities_along_x_y_z_per_TPa": [5.38, 6.88, 5.29], "longitudinal_sound_speed_km_per_s": 4.77, "transverse_sound_speed_km_per_s": 2.52, "mean_sound_speed_km_per_s": 2.81, "debye_temperature_K": 339, "minimum_lattice_thermal_conductivity_W_per_m_K": 0.9}, "ground_state": {"method": "r²SCAN", "program": "dft", "energy_above_hull_meV_per_atom": 0, "magnetic_order": "none"}, "run_times": {"this_property": ["r²SCAN relaxation in a fixed cell for the elastic constants, 4 runs (48 atoms, 24 k-points, 5 steps): 1.9 to 7.2 min each on 4 vCPUs, summing to 15 min.", "r²SCAN relaxation in a fixed cell for the elastic constants, 4 runs (48 atoms, 24 k-points): from 22 s (4 steps) to 1.9 min (5 steps) on 16 vCPUs, summing to 4.7 min.", "r²SCAN relaxation in a fixed cell for the elastic constants (48 atoms, 24 k-points, 5 steps): 5 s on one H100 GPU.", "Together these used 2.2 vCPU-hours and 5 s of an H100."]}}